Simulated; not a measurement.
{"formula": "Sr2MgPt4Zn3", "space_group": "P-4m2", "property": "relaxed structure and formation energy", "method": {"name": "r²SCAN", "program": "our DFT code", "known_error": "On alloys and other crystals with few anions or none in our tests, it missed measured formation enthalpies by 0.05 eV per atom and volumes by 1.5% on average. Its competing phases and elements may have used any of our builds. Put on one zero, their energies agreed within 0.13 meV per atom in nine of ten, but about one magnetic run in fifty ended in another state."}, "notes": ["A learned potential took the relaxation's first steps, and DFT finished it. No distortion of lower symmetry was looked for, except any that an order of spins or orbitals brings, so the crystal may be unstable against one.", "The values with spin–orbit coupling rest on a further run, with no atom moved. All the others leave it out. In our tests on six compounds, our DFT code and VASP differed by 0.01 eV per atom on average in the coupling's effect on the formation energy.", "The hull is built from a list of measured and predicted phases of these elements, in the same method. Most of those were relaxed by a learned potential and then loosely by DFT, which in a few left the potential's cell as it was.", "In our tests the cohesive energies of 22 transition metals missed by 0.4 eV per atom on average, and a compound carries its elements' errors in proportion.", "The states at the Fermi level are averaged over about 0.1 eV.", "A label such as Pt1 counts that element's sites, in the structure's order.", "The formation energy is relative to fcc Sr (ferromagnetic in r²SCAN, unlike the real metal; the moments lower that metal by about 8 meV per Sr atom), hcp Mg, fcc Pt and hcp Zn.", "Our list of phases has no other structure of this formula, so none was compared."], "values": {"formation_energy_eV_per_atom": -0.782, "energy_above_hull_meV_per_atom": 16, "cohesive_energy_eV_per_atom": 4.03, "band_gap_eV": 0.0, "states_at_fermi_level_per_eV_per_atom": 0.34, "unenhanced_sommerfeld_coefficient_mJ_per_K2_per_mol_of_atoms": 0.8, "density_g_per_cm3": 9.88, "volume_Å3_per_atom": 19.76, "magnetic_order": "none", "formation_energy_with_spin_orbit_eV_per_atom": -0.746, "band_gap_with_spin_orbit_eV": 0.0, "states_at_fermi_level_with_spin_orbit_per_eV_per_atom": 0.28, "dimensions_of_bonding": 3, "is_polar": false, "nearest_neighbours_Å": {"Pt–Zn": 2.53, "Mg–Pt": 2.62, "Sr–Zn": 3.25}, "neighbours": {"Sr": "6 Zn (4 at 3.25 and 2 at 3.55 Å), 8 Pt (4 at 3.29 and 4 at 3.36 Å) and 2 Mg at 3.55 Å", "Mg": "4 Pt at 2.62 Å, 4 Zn at 3.02 Å and 4 Sr at 3.55 Å [distorted cuboctahedron]", "Pt1 and Pt2": "4 Zn at 2.54 Å, 4 Pt at 3.02 Å and 4 Sr at 3.36 Å [distorted cuboctahedron]", "Pt3": "3 Zn (1 at 2.53 and 2 at 2.62 Å), 2 Mg at 2.62 Å and 4 Sr at 3.29 Å", "Zn1": "4 Pt at 2.62 Å, 4 Mg at 3.02 Å and 4 Sr at 3.55 Å [distorted cuboctahedron]", "Zn2": "5 Pt (1 at 2.53 and 4 at 2.54 Å) and 4 Sr at 3.25 Å"}, "lowest_mixture_of_other_formulas": [{"formula": "SrPtZn", "space_group": "P6_3/mmc", "share_of_atoms": 0.4, "formation_energy_eV_per_atom": -0.778, "structure_is_from": "Alexandria"}, {"formula": "MgPt", "space_group": "P4/mmm", "share_of_atoms": 0.2, "formation_energy_eV_per_atom": -0.912, "structure_is_by_analogy": true}, {"formula": "SrPt3Zn2", "space_group": "P6/mmm", "share_of_atoms": 0.2, "formation_energy_eV_per_atom": -0.828, "structure_is_from": "Alexandria"}, {"formula": "SrPt2Zn3", "space_group": "P6/mmm", "share_of_atoms": 0.2, "formation_energy_eV_per_atom": -0.689, "structure_is_by_analogy": true}], "energy_above_that_mixture_meV_per_atom": 16}, "structure": {"cell": {"a": 4.265, "c": 10.866}, "sites": [["Sr", "2g", 0, 0.5, 0.2615], ["Mg", "1a", 0, 0, 0], ["Pt", "1c", 0.5, 0.5, 0.5], ["Pt", "1d", 0, 0, 0.5], ["Pt", "2g", 0, 0.5, 0.86], ["Zn", "1b", 0.5, 0.5, 0], ["Zn", "2g", 0, 0.5, 0.627]], "relaxed_in": "r²SCAN", "before_relaxation": {"source": "a calculated one from the Alexandria database", "space_group": "P-4m2", "cell": {"a": 4.294, "c": 11.033}, "sites": [["Sr", "2g", 0, 0.5, 0.2627], ["Mg", "1a", 0, 0, 0], ["Pt", "1c", 0.5, 0.5, 0.5], ["Pt", "1d", 0, 0, 0.5], ["Pt", "2g", 0, 0.5, 0.8595], ["Zn", "1b", 0.5, 0.5, 0], ["Zn", "2g", 0, 0.5, 0.6279]]}}, "notes_on_the_results": {"notes": ["No lower state came from starting with parallel spins."]}, "run_times": {"relaxation_and_ground_state": ["The learned potential PET-MAD, first guess at the structure, which DFT may not use (10 atoms): 13 s on 4 vCPUs (AMD EPYC).", "Our DFT code, r²SCAN single point, 5 runs (10 atoms): from 11 s (192 k-points, light settings) to 21 s (432 k-points) on 4 vCPUs (AMD EPYC), summing to 84 s.", "Our DFT code, r²SCAN relaxation, 2 runs (10 atoms, 4 steps): 11 s (196 k-points) and 15 s (432 k-points) on 16 vCPUs (AMD EPYC).", "Our DFT code, r²SCAN single point with band energies (10 atoms, 256 k-points, bands at 130 k-points): 15 s on 16 vCPUs (AMD EPYC).", "Our DFT code, r²SCAN single point with density of states (10 atoms, 147 k-points, 1,176-point k-mesh for the density of states): 15 s on 16 vCPUs (AMD EPYC).", "Our DFT code, r²SCAN+SOC single point with density of states (10 atoms, 147 k-points, 1,176-point k-mesh for the density of states): 37 s on 16 vCPUs (AMD EPYC).", "Together these used 31 vCPU-minutes."]}}